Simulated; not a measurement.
{"material": "amorphous SiO₂/largely crystalline HfO₂ with an oxide layer of Y, at 10.9×10¹⁴ cations/cm²", "family": "thinner and thicker dipole layers between amorphous silica and largely crystalline hafnia", "design": {"dopant": "Y", "codopant": null, "share": 50, "cations": 12}, "added_cations_1e14_per_cm2": {"Y": 10.88}, "method": "Learned potentials made this structure. NEP89 quenched the two films, and PET-MAD relaxed them, and then, with every mass set to 25 u, melted the middle of the stack at 5000 K, held it at 3200 K for 4.5 ps, cooled it to 1400 K in 9 ps and then to 100 K, and relaxed it. r²SCAN at 500 eV (PAW, Γ point, dipole correction) then relaxed it for up to 12 steps, towards 0.12 eV/Å. Atoms tagged 0 stayed where the potentials put them, and those tagged 2 moved as one body. The undoped stacks' and crystalline oxides' values were calculated beforehand in the DFT code, with the same PAW files. A threshold shift is the vacuum step of a blank, which is the same stack with a layer of HfO₂, less this stack's. The blank's layer has as many cations as this one. What HSE06 adds to the blank is taken from a blank with eight. No cell was tested for whether bonds still join the silica to the hafnia.", "check_against_measurements": "At this dose the method failed its check. With La, Al and Y, mean shifts from the blank were 0.37 V off, where predicting no shift gives 0.29, though the three came out in the measured order. From the stack with no layer, which wasn't the check's zero, they were 0.20 V off. The measured values were interpolated or scaled from other doses, and the other elements and quantities are unchecked at this one. Measured with Y alone, in other stacks: −0.14 V for 0.1 nm of its oxide, and −0.22 V for 0.7 nm (Zheng et al., IEEE Transactions on Electron Devices, 2022).", "limits": "There is no silicon channel, gate metal or fixed charge, and the layer was put at the interface by hand. The potentials have no explicit long-range electrostatics. PET-MAD's energies favour large dipoles more than r²SCAN's do, so it probably exaggerates differences between layers. The slab's free faces can set its gap. The melt's height is fixed by an assumed volume for each oxide, which the added thickness mostly repeats.", "note": "This is one small glass. Its step scatters from glass to glass by 0.6 to 1.2 V, depending on the layer, so only the mean of many is a prediction. A state's shares are as the DFT code divides it among the atoms, and another division would give other shares.", "zero_of_the_shifts": "The blank only adds HfO₂ to HfO₂, which should shift nothing, yet its vacuum step lies 0.41 ± 0.05 V from that of the stack with no layer, for an unknown cause. So the zero of these shifts is unsure by about that much, and those from the blank were mostly more negative than the measured ones.", "threshold_shift_of_all_cells_V": {"mean": -0.667, "standard_error": 0.079, "cells": 128, "mean_from_the_stack_with_no_layer": -0.257}, "r2SCAN": {"vacuum_step_hafnia_less_silica_eV": -1.27, "slab_gap_eV": 4.371, "highest_filled_state_shares": {"Si": 0.0, "O": 0.95, "Hf": 0.01, "Y": 0.03}, "lowest_empty_state_shares": {"Si": 0.0, "O": 0.4, "Hf": 0.6, "Y": 0.0}, "threshold_shift_V": -0.875, "largest_force_left_eV_per_angstrom": 0.074, "dopants": {"Y": {"effective_coordination_number": 5.03, "oxygen_bond_angstrom": 2.249, "share_of_its_oxygens_on_Si": 0.35, "share_of_its_oxygens_on_Hf": 0.54}}, "Si_O_Si_bridges": 42, "oxygens_on_one_Si": 12, "O_O_bonds": 0}, "structure_from_the_learned_potentials": {"cell_angstrom": [10.5, 10.5, 30.0], "elements": "Si O O Si O O Si O O O O O O O O O O O Si Si O Si O O O O Si Si O O Si O O Si Si O Si O Si Si O O O O Si Si O O O O O O O Si Si O O O Si Si Si O O Si O O O Si O O O Si O Hf Hf O Hf O O O Hf O O Hf O O O O O O Hf Hf Hf O O O O Hf O Hf Hf O O Hf Hf O O Hf O Hf Hf O Hf O Hf O Hf O O O O O Hf O O Hf O O O Hf O O O O O O O O O O O Hf O Hf O O Y Y O O O O Y O O Y Y O Y Y O O O O Y O O O Y Y Y O Y O", "tags": "110110010111001001101111011001000100010100000111100100100011011010001010111222122112212221121211222211121221122221121111221122121121211221221112111111111111111111111111111111", "positions_angstrom": [[4.614, 9.699, 11.113], [3.509, 6.831, 9.424], [6.627, 9.704, 5.159], [8.985, 0.386, 16.056], [8.414, 1.058, 11.255], [6.718, 4.893, 7.353], [4.509, 2.993, 8.066], [5.878, 2.94, 8.941], [7.6, 8.615, 7.451], [10.394, 0.748, 15.175], [5.259, 5.635, 11.025], [9.085, 8.993, 9.665], [5.556, 5.339, 5.016], [1.045, 4.351, 5.677], [3.847, 10.447, 12.269], [8.348, 3.036, 8.016], [1.243, 9.675, 5.29], [7.44, 4.75, 9.963], [9.431, 2.24, 11.632], [0.204, 8.68, 6.067], [4.56, 8.089, 11.522], [7.156, 0.395, 12.034], [0.896, 9.608, 13.437], [0.385, 5.804, 12.375], [4.457, 6.346, 7.136], [6.44, 1.659, 12.818], [4.026, 6.704, 10.934], [7.862, 9.688, 6.236], [9.864, 2.401, 5.98], [10.046, 2.776, 10.246], [4.021, 10.445, 8.176], [7.293, 3.114, 5.568], [2.915, 6.08, 5.043], [0.923, 3.416, 9.654], [3.371, 5.82, 8.198], [4.822, 3.277, 6.487], [7.117, 3.914, 8.597], [0.844, 7.602, 10.224], [1.555, 5.878, 5.932], [6.845, 6.078, 10.727], [3.652, 4.265, 8.616], [3.831, 10.454, 5.055], [1.917, 5.953, 7.514], [3.85, 1.557, 8.265], [6.113, 4.17, 6.014], [0.758, 0.662, 13.753], [6.878, 7.343, 9.717], [8.74, 3.431, 12.49], [6.131, 10.258, 10.923], [1.891, 1.73, 5.908], [5.171, 9.845, 7.194], [2.067, 3.008, 10.703], [8.015, 0.734, 6.725], [0.844, 2.901, 6.413], [1.091, 6.147, 10.965], [9.223, 9.119, 5.558], [2.683, 10.059, 7.34], [0.941, 3.118, 8.026], [10.349, 8.118, 9.031], [8.066, 7.985, 8.835], [2.395, 0.167, 5.854], [2.662, 6.148, 11.682], [7.426, 6.222, 12.206], [8.362, 2.306, 6.546], [3.979, 9.785, 9.622], [4.749, 7.971, 5.137], [0.517, 7.113, 5.675], [4.431, 6.442, 5.521], [9.305, 6.914, 8.544], [0.293, 8.938, 7.674], [7.541, 9.716, 13.027], [5.069, 9.499, 5.595], [6.828, 4.084, 17.595], [6.287, 2.04, 20.723], [9.056, 0.385, 19.613], [3.665, 9.083, 23.164], [4.782, 7.335, 23.453], [6.148, 0.332, 24.926], [10.134, 5.464, 19.326], [3.664, 5.588, 23.165], [4.78, 0.334, 23.451], [7.894, 9.175, 19.208], [10.269, 2.088, 19.336], [7.446, 9.077, 24.554], [3.665, 2.086, 23.163], [10.287, 7.278, 21.247], [8.916, 5.581, 23.165], [6.192, 2.078, 22.967], [8.59, 0.328, 24.976], [7.718, 6.735, 18.138], [9.21, 7.424, 19.387], [2.197, 9.082, 24.558], [0.994, 5.579, 20.84], [3.341, 3.836, 24.977], [2.329, 7.426, 21.254], [2.289, 3.724, 20.642], [8.59, 3.826, 24.975], [4.78, 3.837, 23.451], [8.595, 7.33, 24.982], [7.442, 2.077, 24.552], [3.961, 0.097, 18.96], [4.953, 5.648, 19.374], [4.403, 2.12, 15.767], [2.195, 2.084, 24.553], [3.723, 7.303, 19.837], [0.899, 3.834, 24.927], [8.917, 9.077, 23.164], [1.344, 9.237, 20.909], [5.181, 8.714, 19.26], [10.034, 7.329, 23.457], [10.03, 3.829, 23.452], [0.946, 9.073, 22.974], [7.445, 5.578, 24.554], [10.325, 0.376, 21.36], [6.506, 9.056, 20.839], [3.346, 7.336, 24.984], [1.017, 2.137, 20.895], [7.474, 3.924, 20.557], [7.41, 4.669, 14.627], [5.067, 0.265, 21.012], [6.193, 9.076, 22.97], [6.153, 7.33, 24.927], [3.699, 4.025, 19.302], [10.353, 7.473, 17.739], [6.149, 3.832, 24.925], [2.194, 5.585, 24.557], [2.343, 5.902, 19.192], [0.942, 2.078, 22.969], [5.023, 3.79, 21.294], [7.545, 5.514, 16.498], [6.193, 5.58, 22.969], [2.317, 0.531, 20.544], [0.943, 5.578, 22.971], [10.376, 3.857, 21.405], [4.734, 2.198, 19.133], [3.341, 0.336, 24.976], [8.914, 2.077, 23.161], [8.243, 9.456, 15.759], [0.903, 7.329, 24.932], [0.899, 0.334, 24.927], [7.591, 0.349, 21.114], [6.354, 5.534, 20.898], [5.049, 7.338, 21.397], [10.031, 0.328, 23.452], [9.674, 0.171, 17.529], [10.456, 9.238, 19.498], [6.533, 3.937, 12.831], [0.983, 5.729, 17.16], [9.592, 6.857, 14.509], [7.544, 7.185, 20.827], [5.403, 0.002, 17.534], [6.584, 7.198, 15.718], [6.739, 8.699, 17.329], [2.521, 0.549, 17.577], [1.746, 7.544, 15.962], [2.231, 3.631, 12.769], [7.76, 7.866, 13.995], [7.969, 1.614, 15.999], [4.46, 1.37, 13.73], [6.151, 2.036, 17.087], [7.537, 1.756, 19.034], [2.617, 8.884, 19.099], [0.125, 1.673, 12.624], [2.155, 1.504, 14.058], [1.04, 7.553, 13.967], [9.451, 4.771, 16.641], [1.252, 4.218, 14.78], [2.61, 3.885, 17.641], [1.035, 9.252, 17.419], [9.654, 4.67, 14.171], [2.332, 2.296, 16.237], [0.849, 5.061, 9.82], [8.809, 3.697, 18.829], [4.315, 3.446, 13.077]]}, "structure_after_r2SCAN": {"cell_angstrom": [10.5, 10.5, 30.0], "elements": "Si O O Si O O Si O O O O O O O O O O O Si Si O Si O O O O Si Si O O Si O O Si Si O Si O Si Si O O O O Si Si O O O O O O O Si Si O O O Si Si Si O O Si O O O Si O O O Si O Hf Hf O Hf O O O Hf O O Hf O O O O O O Hf Hf Hf O O O O Hf O Hf Hf O O Hf Hf O O Hf O Hf Hf O Hf O Hf O Hf O O O O O Hf O O Hf O O O Hf O O O O O O O O O O O Hf O Hf O O Y Y O O O O Y O O Y Y O Y Y O O O O Y O O O Y Y Y O Y O", "tags": "110110010111001001101111011001000100010100000111100100100011011010001010111222122112212221121211222211121221122221121111221122121121211221221112111111111111111111111111111111", "positions_angstrom": [[4.58, 9.682, 11.07], [3.526, 6.823, 9.426], [6.627, 9.704, 5.159], [8.771, 0.484, 15.839], [8.249, 1.223, 11.027], [6.718, 4.893, 7.353], [4.509, 2.993, 8.066], [5.876, 2.945, 8.942], [7.6, 8.615, 7.451], [10.208, 0.75, 14.981], [5.279, 5.627, 11.035], [9.074, 8.988, 9.664], [5.556, 5.339, 5.016], [1.045, 4.351, 5.677], [3.812, 10.356, 12.268], [8.348, 3.036, 8.016], [1.243, 9.675, 5.29], [7.438, 4.758, 9.952], [9.302, 2.335, 11.516], [0.204, 8.68, 6.067], [4.642, 8.078, 11.478], [7.078, 0.486, 11.88], [0.799, 9.647, 13.261], [0.388, 5.75, 12.291], [4.457, 6.346, 7.136], [6.294, 1.688, 12.688], [4.052, 6.704, 10.93], [7.862, 9.688, 6.236], [9.864, 2.401, 5.98], [9.98, 2.966, 10.205], [4.021, 10.445, 8.176], [7.293, 3.114, 5.568], [2.915, 6.08, 5.043], [0.92, 3.438, 9.63], [3.371, 5.82, 8.198], [4.822, 3.277, 6.487], [7.117, 3.914, 8.597], [0.848, 7.626, 10.214], [1.555, 5.878, 5.932], [6.865, 6.1, 10.7], [3.652, 4.265, 8.616], [3.831, 10.454, 5.055], [1.917, 5.953, 7.514], [3.85, 1.557, 8.265], [6.113, 4.17, 6.014], [0.611, 0.692, 13.591], [6.848, 7.335, 9.658], [8.592, 3.468, 12.423], [6.054, 10.302, 10.803], [1.891, 1.73, 5.908], [5.171, 9.845, 7.194], [2.027, 2.938, 10.663], [8.015, 0.734, 6.725], [0.844, 2.901, 6.413], [1.128, 6.168, 10.924], [9.223, 9.119, 5.558], [2.683, 10.059, 7.34], [0.941, 3.118, 8.026], [10.34, 8.125, 9.026], [8.064, 7.979, 8.826], [2.395, 0.167, 5.854], [2.672, 6.222, 11.691], [7.476, 6.307, 12.144], [8.362, 2.306, 6.546], [3.9, 9.752, 9.603], [4.749, 7.971, 5.137], [0.517, 7.113, 5.675], [4.431, 6.442, 5.521], [9.309, 6.911, 8.544], [0.293, 8.938, 7.674], [7.598, 9.83, 12.834], [5.069, 9.499, 5.595], [6.592, 4.22, 17.431], [6.074, 2.204, 20.484], [8.842, 0.543, 19.37], [3.445, 9.25, 22.91], [4.562, 7.502, 23.199], [5.928, 0.499, 24.671], [9.943, 5.643, 19.081], [3.444, 5.755, 22.91], [4.56, 0.501, 23.196], [7.672, 9.334, 18.966], [10.068, 2.242, 19.082], [7.226, 9.244, 24.3], [3.445, 2.253, 22.908], [10.075, 7.448, 20.998], [8.696, 5.748, 22.911], [5.972, 2.245, 22.713], [8.37, 0.495, 24.722], [7.483, 6.857, 17.958], [8.998, 7.594, 19.148], [1.977, 9.249, 24.304], [0.785, 5.736, 20.602], [3.121, 4.003, 24.723], [2.116, 7.589, 21.026], [2.072, 3.886, 20.416], [8.37, 3.993, 24.72], [4.56, 4.003, 23.196], [8.375, 7.496, 24.728], [7.222, 2.244, 24.297], [3.748, 0.25, 18.718], [4.732, 5.817, 19.128], [4.207, 2.288, 15.602], [1.975, 2.251, 24.299], [3.494, 7.465, 19.6], [0.679, 4.001, 24.672], [8.697, 9.244, 22.91], [1.127, 9.401, 20.66], [4.961, 8.864, 19.015], [9.814, 7.496, 23.202], [9.81, 3.996, 23.197], [0.726, 9.24, 22.719], [7.225, 5.745, 24.3], [10.109, 0.542, 21.108], [6.287, 9.222, 20.596], [3.126, 7.503, 24.73], [0.805, 2.298, 20.648], [7.246, 4.091, 20.345], [7.222, 4.731, 14.488], [4.848, 0.42, 20.766], [5.973, 9.242, 22.715], [5.933, 7.496, 24.673], [3.504, 4.176, 19.095], [10.097, 7.643, 17.472], [5.929, 3.999, 24.671], [1.974, 5.751, 24.302], [2.122, 6.06, 18.971], [0.722, 2.245, 22.715], [4.795, 3.961, 21.037], [7.314, 5.628, 16.324], [5.973, 5.746, 22.714], [2.1, 0.702, 20.294], [0.723, 5.745, 22.717], [10.141, 4.019, 21.136], [4.526, 2.342, 18.905], [3.121, 0.502, 24.721], [8.694, 2.244, 22.907], [8.024, 9.551, 15.586], [0.683, 7.496, 24.678], [0.679, 0.501, 24.672], [7.372, 0.508, 20.879], [6.138, 5.717, 20.644], [4.831, 7.501, 21.147], [9.811, 0.495, 23.197], [9.444, 0.318, 17.318], [10.244, 9.396, 19.252], [6.366, 3.952, 12.715], [0.766, 5.875, 16.991], [9.527, 6.95, 14.34], [7.331, 7.357, 20.6], [5.19, 0.147, 17.285], [6.399, 7.308, 15.499], [6.482, 8.811, 17.116], [2.304, 0.685, 17.35], [1.618, 7.653, 15.807], [2.078, 3.662, 12.698], [7.693, 7.992, 13.852], [7.759, 1.711, 15.735], [4.314, 1.415, 13.626], [5.972, 2.176, 16.881], [7.333, 1.923, 18.811], [2.392, 9.046, 18.873], [-0.027, 1.686, 12.463], [2.0, 1.543, 13.907], [0.988, 7.609, 13.809], [9.222, 4.897, 16.478], [1.054, 4.222, 14.689], [2.387, 4.02, 17.468], [0.822, 9.4, 17.178], [9.475, 4.757, 14.057], [2.127, 2.455, 16.057], [0.983, 5.086, 9.771], [8.618, 3.864, 18.65], [4.168, 3.473, 12.947]]}, "run_times": ["melt and quench of 2 cells with the learned potential PET-MAD, 64 runs (174 atoms): 2,222 to 5,512 s each on 4 vCPUs (AMD EPYC, Intel Xeon).", "r²SCAN relaxation, 128 runs (174 atoms): 111 to 937 s each on 16 vCPUs (AMD EPYC, Intel Xeon).", "HSE06 single point, 4 runs (174 atoms): 446 to 554 s each on 16 vCPUs (AMD EPYC)."]}